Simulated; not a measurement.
{"formula": "Sc2HfCu4Si4", "space_group": "Immm", "property": "optical response and colour of a metal", "method": {"name": "r²SCAN", "program": "dft", "known_error": "In our tests on 21 metals, its reflectance near 633 nm missed the measured one by 4 percentage points in the median, but by 19 to 28 in copper, TiN and AuAl₂, and in an earlier test by 38 in VN."}, "notes": ["The spectrum is that of independent particles, without local fields or spin–orbit coupling. The free electrons' damping isn't calculated, but taken as 0.1 eV. The transitions between bands are smeared by 0.1 eV, and their lifetimes, which would smooth peaks and dips, are left out.", "A reflectance is a flat surface's at normal incidence, and the colour is that of its mirror reflection in daylight. They and ε are means over polarisations. The film is free-standing and has that mean ε, and the sunlight is AM1.5G. The sphere is far smaller than the wavelength, and a value for a range is a mean over photon energy. The dip is the lowest clear local minimum from 390 to 750 nm, and its place is only rough.", "r²SCAN puts the filled d bands of Cu too high, so any transitions from them begin too low, in a true metal by some tenths of an eV.", "The lowest plasmon is taken as the first energy at which ε₁ rises through zero with an ε₂ under 2, or under 5 if that zero is sharp. The strongest peak of energy loss can lie far higher. Over 8 eV ε₁ often grazes zero, so the plasmon can be many eV wide, and another zero could have counted. Its energy hasn't been tested against measurement."], "structure": {"cell": {"a": 3.94, "b": 6.346, "c": 12.939}, "sites": [["Sc", "4i", 0, 0, 0.3741], ["Hf", "2b", 0, 0.5, 0.5], ["Cu", "8l", 0, 0.1934, 0.1715], ["Si", "4g", 0, 0.3096, 0], ["Si", "4j", 0.5, 0, 0.216]], "relaxed_in": "r²SCAN", "starting_structure": "a calculated one from the Open Quantum Materials Database"}, "values": {"unscreened_plasma_energy_of_free_electrons_eV": 3.31, "least_unscreened_plasma_energy_over_polarisations_eV": 2.85, "polarisation_of_plasmon_and_onset": "along b", "lowest_plasmon_eV": 17.49, "interband_onset_eV": null, "reflectance_percent": {"450 nm": 49, "550 nm": 51, "633 nm": 47, "650 nm": 46}, "permittivity_at_633_nm": {"ε1": 11, "ε2": 18}, "dip_in_reflectance": {"wavelength_nm": 670, "reflectance_percent": 46}, "interband_ε2": {"0.5 eV": 35, "0.75 eV": 25, "1 eV": 22, "1.25 eV": 25, "1.5 eV": 20, "2 eV": 19, "3 eV": 18, "5 eV": 9.9}, "colour_CIELAB": {"L*": 76, "a*": -3, "b*": 1, "C*": 3}, "sunlight_absorbed_by_an_opaque_piece_percent": 48, "daylight_through_a_10_nm_film_percent": 20, "width_of_hyperbolic_range_eV": 0.0, "absorption_of_a_small_sphere_in_water_um2_per_um3": {"400 to 700 nm": 11, "700 to 1350 nm": 5.5}, "mean_interband_ε2_from_800_to_2500_nm": 24}, "ground_state": {"method": "r²SCAN", "program": "dft", "energy_above_hull_meV_per_atom": 0, "magnetic_order": "none"}, "notes_on_the_results": {"notes": ["The free electrons' plasma energy is 3.31 eV (3.5 along a, 3.6 along b and 2.8 along c). The plasmon is given for light polarised along b, where the crystal conducts best. That polarisation's ε₁ first rises through zero at 0.86 eV, but with an ε₂ of 26 that is too damped to count as a plasmon. The lowest zero that is sharp, or has little loss, is the plasmon at 17.49 eV.", "Up to 8 eV, the mean ε₂ of the transitions between bands has a local peak of 22 at 2.3 eV. For light polarised along b, the ε₂ of the transitions between bands is already over 1 at 0.3 eV, the lowest energy that is looked at, so no onset is given. A clear window, in which it stays under 1 just above the plasmon, is looked for only where the plasmon lies under 5 eV.", "At 633 nm, depending on the polarisation, it reflects 45% along a, 47% along b and 50% along c, a contrast of 5 points.", "The absorption of a small sphere of it in water has no strong, clear peak between 0.5 and 5 eV, but rises to 49 μm² per μm³ by 5 eV. The sphere's plasmon needs ε₁ near −3.5 and a small ε₂.", "From 2.86 eV to 4.01 eV, ε₁ is negative for one polarisation and positive for another, and that is the widest of several such stretches. But to count as hyperbolic it has to be larger in size than ε₂ in both, and no such range is 0.05 eV wide. Within that stretch it comes nearest at 3.60 eV, where ε is 1.1 + 13i along a, −3.4 + 12i along b and 2.8 + 13i along c."]}, "run_times": {"this_property": ["r²SCAN single point with independent-particle optics (11 atoms, 432 k-points, 65 empty bands, k·p interpolation between the k-points): 32 min on 4 vCPUs (AMD EPYC)."]}}